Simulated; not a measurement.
{"formula": "RbBr", "space_group": "Fm-3m", "property": "cell", "units": {"volume": "Å³ per atom", "a": "Å"}, "notes": ["A calculated cell leaves out zero-point and thermal expansion, unless its method names them.", "The starting structure is a measured one from the Crystallography Open Database, with 2 atoms in the primitive cell.", "A method without structure_from relaxed the crystal itself. Its time sums all of its runs on this crystal, with any search of magnetic orders. A method with structure_from starts from that ground state, whose runs its time leaves out, and so does one with relaxed_again_from, which then relaxes the crystal by its own method. Runs on elements and free atoms, which many crystals share, are mostly left out too. Machines differ, so like runs' times can differ severalfold. K-points are counted before symmetry."], "calculated": {"learned potentials": [{"method": "MACE-MPA-0 (a learned potential that was trained on PBE), at its own relaxed structure and not DFT's", "program": "UPET 0.3.1; MACE 0.3.16; ASE 3.30", "calculation": "a look by learned potentials", "values": {"volume": 42.89}, "vCPU_hours": 0.18, "longest_run": "The learned potentials MACE-MPA-0, PET-MAD, PET-OMat and PET-OMATPES, relaxation in each (11 atoms): 29 s on 4 vCPUs (Intel Xeon)", "time_is_shared_with": ["PET-MAD", "PET-OMATPES", "PET-OMat"]}, {"method": "PET-MAD (a learned potential that was trained on r²SCAN), at its own relaxed structure and not DFT's", "program": "UPET 0.3.1; MACE 0.3.16; ASE 3.30", "calculation": "a look by learned potentials", "values": {"volume": 41.66}, "vCPU_hours": 0.18, "longest_run": "The learned potentials MACE-MPA-0, PET-MAD, PET-OMat and PET-OMATPES, relaxation in each (11 atoms): 29 s on 4 vCPUs (Intel Xeon)", "time_is_shared_with": ["PET-OMATPES", "PET-OMat", "MACE-MPA-0"]}, {"method": "PET-OMat (a learned potential that was trained on PBE), at its own relaxed structure and not DFT's", "program": "UPET 0.3.1; MACE 0.3.16; ASE 3.30", "calculation": "a look by learned potentials", "values": {"volume": 43.25}, "vCPU_hours": 0.18, "longest_run": "The learned potentials MACE-MPA-0, PET-MAD, PET-OMat and PET-OMATPES, relaxation in each (11 atoms): 29 s on 4 vCPUs (Intel Xeon)", "time_is_shared_with": ["PET-MAD", "PET-OMATPES", "MACE-MPA-0"]}, {"method": "PET-OMATPES (a learned potential that was trained on r²SCAN), at its own relaxed structure and not DFT's", "program": "UPET 0.3.1; MACE 0.3.16; ASE 3.30", "calculation": "a look by learned potentials", "values": {"volume": 41.55}, "vCPU_hours": 0.18, "longest_run": "The learned potentials MACE-MPA-0, PET-MAD, PET-OMat and PET-OMATPES, relaxation in each (11 atoms): 29 s on 4 vCPUs (Intel Xeon)", "time_is_shared_with": ["PET-MAD", "PET-OMat", "MACE-MPA-0"]}], "the local density approximation": [{"method": "LDA", "program": "our DFT code", "values": {"volume": 37.06, "a": 6.668}, "vCPU_hours": 0.0089, "longest_run": "Our DFT code, LDA relaxation (2 atoms, 5×5×5 k-mesh, 6 steps): 3 s on 4 vCPUs (Intel Xeon)"}], "GGAs": [{"method": "AM05", "program": "VASP 6.6.1", "values": {"volume": 42.43, "a": 6.976}}, {"method": "BLYP", "program": "our DFT code", "values": {"volume": 45.72, "a": 7.152}, "vCPU_hours": 0.011, "longest_run": "Our DFT code, BLYP relaxation (2 atoms, 5×5×5 k-mesh, 7 steps): 3 s on 4 vCPUs (Intel Xeon)"}, {"method": "PBE", "program": "VASP 6.6.1", "values": {"volume": 43.21, "a": 7.018}}, {"method": "PBE", "program": "our DFT code", "values": {"volume": 43.2, "a": 7.018}, "vCPU_hours": 0.011, "longest_run": "Our DFT code, PBE relaxation (2 atoms, 5×5×5 k-mesh, 5 steps): 4 s on 4 vCPUs (Intel Xeon)"}, {"method": "PBEsol", "program": "our DFT code", "values": {"volume": 40.09, "a": 6.845}, "vCPU_hours": 0.0078, "longest_run": "Our DFT code, PBEsol relaxation (2 atoms, 5×5×5 k-mesh, 5 steps): 2 s on 4 vCPUs (Intel Xeon)"}, {"method": "PBEsol", "program": "VASP 6.6.1", "values": {"volume": 40.11, "a": 6.846}}, {"method": "revPBE", "program": "our DFT code", "values": {"volume": 46.96, "a": 7.216}, "vCPU_hours": 0.012, "longest_run": "Our DFT code, revPBE relaxation (2 atoms, 5×5×5 k-mesh, 6 steps): 3 s on 4 vCPUs (Intel Xeon)"}, {"method": "RPBE", "program": "our DFT code", "values": {"volume": 47.71, "a": 7.254}, "vCPU_hours": 0.016, "longest_run": "Our DFT code, RPBE relaxation (2 atoms, 5×5×5 k-mesh, 8 steps): 4 s on 4 vCPUs (Intel Xeon)"}, {"method": "PBEsol, at 300 K with vibrations, on the crystal relaxed again in that", "program": "Our DFT code; the learned potential PET-OMAD; the learned potential PET-MAD; the learned potential PET-OMat", "relaxed_again_from": "r²SCAN+rVV10", "calculation": "quasi-harmonic phonons", "notes": ["Learned potentials only chose its wavevectors and screened its stability."], "values": {"volume": 41.58}, "details": {"volume": "and 40.08 without them"}, "vCPU_hours": 0.38, "longest_run": "Our DFT code, PBEsol single point (12 atoms, 24 k-points, 528 eV cutoff): 11 s on 4 vCPUs (Intel Xeon)"}], "GGAs with dispersion forces": [{"method": "BEEF-vdW", "program": "VASP 6.6.1", "values": {"volume": 44.57, "a": 7.091}}, {"method": "optB86b-vdW", "program": "VASP 6.6.1", "values": {"volume": 40.34, "a": 6.859}}, {"method": "optB88-vdW", "program": "VASP 6.6.1", "values": {"volume": 40.4, "a": 6.863}}, {"method": "PBE+D3", "program": "our DFT code", "values": {"volume": 40.81, "a": 6.886}, "vCPU_hours": 0.011, "longest_run": "Our DFT code, PBE+D3 relaxation (2 atoms, 5×5×5 k-mesh, 5 steps): 4 s on 4 vCPUs (Intel Xeon)"}, {"method": "rev-vdW-DF2", "program": "VASP 6.6.1", "values": {"volume": 40.57, "a": 6.872}}, {"method": "revPBE+D3", "program": "our DFT code", "values": {"volume": 42.09, "a": 6.957}, "vCPU_hours": 0.0089, "longest_run": "Our DFT code, revPBE+D3 relaxation (2 atoms, 5×5×5 k-mesh, 4 steps): 2 s on 4 vCPUs (Intel Xeon)"}, {"method": "rVV10", "program": "VASP 6.6.1", "values": {"volume": 40.37, "a": 6.861}}, {"method": "vdW-DF-cx", "program": "VASP 6.6.1", "values": {"volume": 40.92, "a": 6.892}}, {"method": "vdW-DF2", "program": "VASP 6.6.1", "values": {"volume": 42.97, "a": 7.005}}, {"method": "vdW-DF3-opt2", "program": "VASP 6.6.1", "values": {"volume": 39.9, "a": 6.834}}], "meta-GGAs": [{"method": "LAK", "program": "VASP 6.6.1", "values": {"volume": 40.4, "a": 6.862}}, {"method": "MS2", "program": "VASP 6.6.1", "values": {"volume": 41.08, "a": 6.901}}, {"method": "revTPSS", "program": "VASP 6.6.1", "values": {"volume": 42.86, "a": 6.999}}, {"method": "r²SCAN", "program": "our DFT code", "values": {"volume": 41.53, "a": 6.926}, "vCPU_hours": 0.0089, "longest_run": "Our DFT code, r²SCAN single point (2 atoms, 5×5×5 k-mesh, spin-polarised): 2 s on 4 vCPUs (Intel Xeon)"}, {"method": "r²SCAN", "program": "VASP 6.6.1", "values": {"volume": 41.54, "a": 6.927}}, {"method": "r²SCAN", "program": "ABINIT 10.8.3", "values": {"volume": 41.79, "a": 6.94}}, {"method": "r²SCAN+D3", "program": "our DFT code", "values": {"volume": 40.45, "a": 6.865}, "vCPU_hours": 0.014, "longest_run": "Our DFT code, r²SCAN+D3 relaxation (2 atoms, 5×5×5 k-mesh, 5 steps): 4 s on 4 vCPUs (Intel Xeon)"}, {"method": "r²SCAN+D4", "program": "our DFT code", "values": {"volume": 41.01, "a": 6.897}, "vCPU_hours": 0.017, "longest_run": "Our DFT code, r²SCAN+D4 relaxation (2 atoms, 5×5×5 k-mesh, 5 steps): 4 s on 4 vCPUs (Intel Xeon)"}, {"method": "r²SCAN+rVV10", "program": "our DFT code", "values": {"volume": 40.12, "a": 6.847}, "vCPU_hours": 0.026, "longest_run": "Our DFT code, r²SCAN+rVV10 relaxation (2 atoms, 5×5×5 k-mesh, 5 steps): 10 s on 4 vCPUs (Intel Xeon)"}, {"method": "r²SCAN+rVV10, at 300 K with vibrations", "program": "Our DFT code; the learned potential PET-OMAD; the learned potential PET-MAD; the learned potential PET-OMat", "structure_from": "r²SCAN+rVV10", "calculation": "quasi-harmonic phonons", "notes": ["Learned potentials only chose its wavevectors and screened its stability."], "values": {"volume": 41.29}, "details": {"volume": "and 40.12 without them"}, "vCPU_hours": 7.6, "longest_run": "Our DFT code, r²SCAN+rVV10 single point (12 atoms, 3×3×3 k-mesh): 6.6 min on 4 vCPUs (Intel Xeon)"}], "hybrid functionals": [{"method": "B3LYP", "program": "our DFT code", "values": {"volume": 44.18, "a": 7.07}, "vCPU_hours": 0.069, "longest_run": "Our DFT code, B3LYP relaxation (2 atoms, 4×4×4 k-mesh, 5 steps): 10 s on 16 vCPUs (Intel Xeon)"}, {"method": "HSE06", "program": "our DFT code", "values": {"volume": 42.4, "a": 6.974}, "vCPU_hours": 0.057, "longest_run": "Our DFT code, HSE06 relaxation (2 atoms, 4×4×4 k-mesh, 4 steps): 8 s on 16 vCPUs (Intel Xeon)"}, {"method": "HSE06", "program": "VASP 6.6.1", "values": {"volume": 42.38, "a": 6.973}}, {"method": "HSE06+D3", "program": "our DFT code", "values": {"volume": 39.1, "a": 6.788}, "vCPU_hours": 0.11, "longest_run": "Our DFT code, HSE06 single point (2 atoms, 4×4×4 k-mesh): 11 s on 16 vCPUs (Intel Xeon)"}, {"method": "HSEsol", "program": "our DFT code", "values": {"volume": 40.06, "a": 6.843}, "vCPU_hours": 0.21, "longest_run": "Our DFT code, HSEsol relaxation (2 atoms, 4×4×4 k-mesh, 4 steps): 41 s on 16 vCPUs (Intel Xeon)"}, {"method": "PBE0", "program": "our DFT code", "values": {"volume": 42.33, "a": 6.97}, "vCPU_hours": 0.058, "longest_run": "Our DFT code, PBE0 relaxation (2 atoms, 4×4×4 k-mesh, 4 steps): 7 s on 16 vCPUs (Intel Xeon)"}, {"method": "r²SCAN0", "program": "our DFT code", "values": {"volume": 41.24, "a": 6.91}, "vCPU_hours": 0.21, "longest_run": "Our DFT code, r²SCAN0 relaxation (2 atoms, 4×4×4 k-mesh, 4 steps): 43 s on 16 vCPUs (Intel Xeon)"}, {"method": "r²SCANh", "program": "our DFT code", "values": {"volume": 41.48, "a": 6.923}, "vCPU_hours": 0.16, "longest_run": "Our DFT code, r²SCANh relaxation (2 atoms, 4×4×4 k-mesh, 3 steps): 31 s on 16 vCPUs (Intel Xeon)"}], "quantum Monte Carlo and coupled clusters": [{"method": "AFQMC", "program": "Our DFT code; VASP 6.6.1", "structure_from": "r²SCAN+rVV10", "calculation": "AFQMC on the volume", "qualified_as": {"volume": "in a supercell of 8 atoms, carried to the infinite crystal by the RPA"}, "uncertainty_of_the_calculation": {"volume": 0.51}, "notes": ["Our DFT code calculated the energy by auxiliary-field quantum Monte Carlo (AFQMC) at 36.30, 40.12 and 44.34 Å³ per atom, in a supercell of 8 atoms at one k-point, with a basis made from PBEsol's orbitals. VASP carried it to the infinite crystal by the random-phase approximation (RPA) on Hartree–Fock orbitals."], "values": {"volume": 39.82}}]}, "without_a_value": [{"methods": ["SCAN in VASP"], "why": "Our set-up doesn't run it."}, {"methods": ["r²SCAN-L in VASP"], "why": "Our set-up doesn't run it."}, {"methods": ["OFR2 in VASP"], "why": "Our set-up doesn't run it."}]}